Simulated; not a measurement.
{"formula": "(PCl4)(Cl3)", "space_group": "P-42_1m", "property": "relaxed structure and formation energy", "method": {"name": "r²SCAN+rVV10", "program": "dft", "known_error": "On crystals of molecules or chains in our tests, it missed measured formation enthalpies by 0.07 eV per atom and volumes by 3% on average. Its competing phases and elements may have used any of our builds. Put on one zero, their energies agreed within 0.13 meV per atom in nine of ten, but about one magnetic run in fifty ended in another state."}, "notes": ["The hull is built from a list of measured and predicted phases of these elements, in the same method. Most of those were relaxed by a learned potential and then loosely by DFT, which in a few left the potential's cell as it was.", "The cohesive energy is relative to free atoms, and not to free molecules.", "A label such as Cl1 counts that element's sites, in the structure's order.", "The formation energy is relative to black P (measured enthalpies usually start from red P or else from white P, which lies higher) and Cl₂ molecules.", "DFT overbinds the Cl₃⁻ ion. In our test of the free ion, Cl⁻ and Cl₂ bind by 1.07 eV in CCSD(T), but by 1.50 in r²SCAN and 1.29 in HSE06. So a crystal that holds it can seem more stable than it is, by about that difference for each ion. In our tests on three salts of Br₃⁻ and I₃⁻, which are measured from the solid halogens, r²SCAN and HSE06 differed by under 0.1 eV, against 0.6 to 0.7 for those of F₃⁻.", "In a crystal of molecules, the gap in r²SCAN+rVV10 was typically 35 to 45% narrower than by G₀W₀ in our tests."], "caution": "Some of these results are doubtful; see the notes after them.", "values": {"formation_energy_eV_per_atom": -0.671, "energy_above_hull_meV_per_atom": 0, "cohesive_energy_eV_per_atom": 2.26, "band_gap_eV": 2.9, "gap_is_direct": false, "least_direct_gap_eV": 2.94, "density_g_per_cm3": 1.99, "volume_Å3_per_atom": 29.05, "magnetic_order": "none", "dimensions_of_bonding": 0, "is_polar": false, "nearest_neighbours_Å": {"P–Cl": 1.96, "Cl–Cl": 2.3}, "neighbours": {"P": "4 Cl at 1.96 Å", "Cl1": "2 Cl at 2.30 Å (180° apart)", "Cl2": "1 Cl at 2.30 Å", "Cl3": "1 P at 1.96 Å"}, "lowest_mixture_of_other_formulas": [{"formula": "PCl5", "space_group": "C2/m", "share_of_atoms": 0.75, "formation_energy_eV_per_atom": -0.825, "structure_is_from": "the Materials Project"}, {"formula": "Cl2", "space_group": "Cmce", "share_of_atoms": 0.25, "formation_energy_eV_per_atom": -0.207, "structure_is_from": "the Materials Project"}], "energy_above_that_mixture_meV_per_atom": -1}, "structure": {"cell": {"a": 9.095, "c": 5.62}, "sites": [["P", "2a", 0, 0, 0], ["Cl", "2c", 0, 0.5, 0.3371], ["Cl", "4e", 0.1788, 0.6788, 0.3383], ["Cl", "8f", 0.076, 0.8461, 0.7902]], "relaxed_in": "r²SCAN+rVV10", "before_relaxation": {"source": "a calculated one, made by putting other elements into a structure from the Materials Project or the Crystallography Open Database and relaxing it with the learned potential PET-OMat", "space_group": "P-42_1m", "cell": {"a": 9.798, "c": 5.79}, "sites": [["P", "2a", 0, 0, 0], ["Cl", "2c", 0, 0.5, 0.4085], ["Cl", "4e", 0.1666, 0.6666, 0.4047], ["Cl", "8f", 0.0705, 0.8533, 0.7978]]}}, "notes_on_the_results": {"notes": ["DFT reaches this structure both by itself and after a learned potential has taken the relaxation's first steps. No distortion of lower symmetry was looked for, except any that an order of spins or orbitals brings, so the crystal may be unstable against one.", "The crystal's relaxation moved far from the starting structure.", "The strongest bonds, judged by their lengths, form separate PCl₄ and Cl₃ groups, and the shortest contact between those is Cl–Cl at 3.10 Å.", "The PCl₅ in the mixture lies 8 meV per atom below a measured form, which is in space group P4/n (COD 1538496).", "Another structure of this formula, one built by analogy with a form of PBr₇, in space group Pnma, lies 2 meV per atom below the crystal, which counts as a tie, and its volume is about 10% smaller.", "No moments survive from a start with parallel spins.", "The band gap is indirect, from Γ to Z. The least direct gap lies at Z."]}, "run_times": {"relaxation_and_ground_state": ["r²SCAN+rVV10 single point, 2 runs (16 atoms, spin-polarised): 26 s (16 k-points) and 32 s (24 k-points) on 4 vCPUs (Intel Xeon).", "r²SCAN+rVV10 relaxation, 2 runs (16 atoms): 12 s (80 k-points, 2 steps) and 22 s (24 k-points, 9 steps) on 16 vCPUs (Intel Xeon).", "r²SCAN+rVV10 relaxation, 2 runs (16 atoms): 14 s (16 k-points, 3 steps) and 26 s (12 k-points, 7 steps) on 4 vCPUs (Intel Xeon).", "r²SCAN+rVV10 single point with band energies (16 atoms, 24 k-points, bands at 25 k-points): 13 s on 16 vCPUs (Intel Xeon).", "r²SCAN+rVV10 single point with band energies, 2 runs (16 atoms, 24 k-points): 29 s (bands at 11 k-points) and 33 s (bands at 8 k-points) on 4 vCPUs (Intel Xeon).", "Together these used 23 vCPU-minutes."]}}